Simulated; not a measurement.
{"formula": "BaTaAsO6", "space_group": "P312", "property": "Bader charges", "method": {"name": "r²SCAN, with Bader's analysis of the density", "program": "our DFT code", "known_error": "In our tests on over 100 crystals, our DFT code's and VASP's mean charges of an element differed by 0.01 e in the median, and by about 0.3 e at most, in perchlorates, where our DFT code's match a calculation with all the electrons."}, "notes": ["A Bader charge is not an oxidation state: in a salt it's usually smaller, and in an alloy it also counts how the atoms share the space.", "Our own script averages the atoms' charges, and gives any maximum of the density on a bond between two like atoms of a non-metal or metalloid to those atoms.", "The values leave out spin–orbit coupling.", "The remaining notes are on the crystal's structure and ground state.", "In a wide-gap oxide of Ti, V, Nb, Ta, Mo or W, the gap in r²SCAN is typically 0 to 15% below the measured edge of absorption, by our tests."], "structure": {"cell": {"a": 5.161, "c": 5.735}, "sites": [["Ba", "1a", 0, 0, 0], ["Ta", "1d", "1/3", "2/3", 0.5], ["As", "1f", "2/3", "1/3", 0.5], ["O", "6l", 0.4017, 0.0203, 0.3137]], "relaxed_in": "r²SCAN", "starting_structure": "a calculated one from the Alexandria database"}, "values": {"mean_charges_e": {"Ba": 1.71, "Ta": 3.0, "As": 2.86, "O": -1.26}, "mean_basin_volumes_Å3": {"Ba": 25.7, "Ta": 9.2, "As": 6.0, "O": 15.2}}, "ground_state": {"method": "r²SCAN", "program": "our DFT code", "energy_above_hull_meV_per_atom": 70, "magnetic_order": "none"}, "run_times": {"this_property": ["Our DFT code, r²SCAN single point with Bader charges (9 atoms, 7×7×7 k-mesh): 14 s on 4 vCPUs (AMD EPYC)."]}}